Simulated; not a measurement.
{"formula": "NaCdInF6", "space_group": "P4_2nm", "property": "spin–orbit splittings at the band edges", "method": {"name": "r²SCAN with spin–orbit coupling", "program": "dft", "known_error": "In our tests on 11 semiconductors with no atom heavier than tellurium, r²SCAN's split-off energies were typically 5% under the measured ones (in Carrier and Wei, arXiv:cond-mat/0403409), while its gaps are usually too narrow, and its spin splittings have had only one test against measurement (Sakano et al., arXiv:1205.3005)."}, "notes": ["The bands, and so the gap, were made self-consistent with spin–orbit coupling, with no atom moved.", "Coordinates of k are in the reciprocal axes of the conventional cell.", "The remaining notes are on the crystal's structure and ground state.", "The gap of a halide in r²SCAN is typically 25 to 35% too narrow, by our tests."], "structure": {"cell": {"a": 5.059, "c": 10.244}, "sites": [["Na", "2a", 0, 0, 0], ["Cd", "2a", 0, 0, 0.3319], ["In", "2a", 0, 0, 0.6656], ["F", "4c", 0.1872, 0.1872, 0.5091], ["F", "4c", 0.1916, 0.1916, 0.8191], ["F", "4c", 0.2089, 0.2089, 0.1694]], "relaxed_in": "r²SCAN", "starting_structure": "a calculated one from the Alexandria database"}, "values": {"r²SCAN_gap_without_the_coupling_eV": 4.73, "r²SCAN_gap_with_the_coupling_eV": 4.73, "valence_top_at": "near k = (0.25, 0.21, 0)", "conduction_bottom_at": "Γ", "valence_spin_splitting_meV": 1, "conduction_spin_splitting_meV": 0, "conduction_spin_splitting_coefficient_α_eV_Å": "under 0.05"}, "ground_state": {"method": "r²SCAN", "program": "dft", "energy_above_hull_meV_per_atom": 8, "magnetic_order": "none"}, "notes_on_the_results": {"notes": ["Without the coupling, neither edge is a threefold level that lies clear of the other bands, so no split-off energy is given.", "Spins at the valence edge: the band's two branches lie 1.1 meV apart. The edge is a valley away from the k-points at which time reversal makes them meet, so it has no linear coefficient.", "Spins at the conduction edge: the band's two branches lie within 1 meV of each other. Near Γ they have no splitting that is linear in k, or one with a coefficient under 0.05 eV Å."]}, "run_times": {"this_property": ["r²SCAN+SOC single point with band energies (18 atoms, 75 k-points, with a search for the band edges over many further k-points): 87 s on 16 vCPUs (Intel Xeon)."]}}